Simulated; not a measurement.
{"molecule": "ReCl2", "what": "How rhenium dichloride ionises, takes up an electron and breaks into ions, in the gas", "formula": "Cl2Re", "about": "Each species is calculated as one molecule in vacuum, in its lowest form found. Molecules are chosen to fill series, and some have never been made.", "series": ["The ions of MCl2, in the gas", "The ions of ReX2, in the gas", "The ions of ReOₙCl2, in the gas", "The ions of ReClₙ, in the gas", "Ions by the loss of Cl from MCl2, in the gas", "Ions by the loss of X from ReX2, in the gas", "Ions by the loss of Cl from ReOₙCl2, in the gas", "Ions by the loss of Cl from ReClₙ, in the gas"], "method": {"program": "PySCF 2.15.1, with density fitting. Our own code converges most of its orbitals, by direct minimisation, moves the atoms, and does some of its sums in a faster order.", "structures": "Relaxed in ωB97X-D3(BJ) and def2-TZVP (def2-SVP on C and H past 12 atoms), with core potentials beyond Kr, and with diffuse s and p functions for an anion. Differences of its forces gave the harmonic vibrations. Hirshfeld's charges and spins rest on spherical, spin-restricted Hartree–Fock atoms in their ground configurations, with fractional fillings.", "search": "A neutral's shapes, conformers and spins were searched with the learned potential OrbMol-v2, and then with DFT. Each ion was relaxed in its likely spins, first in def2-SVP, from the neutral's structure, from forms that the potential proposed and, with up to 8 atoms, from stretched and bent ones. It's the lowest form that any start reached, even if its bonds changed. Other isomers weren't searched for, and may lie lower.", "energies": "Differences of single points on those structures, with all electrons and scalar relativity (X2C), in x2c-TZVPPall with diffuse s, p and d functions (on H, x2c-TZVPall with a diffuse s). Each electronic state is the lowest found in ωB97X-D3(BJ), and the other methods start from it. Open shells are unrestricted, and so is a singlet where that was found to lower it. The main method is ωB97M-V, whose VV10 term is added after convergence, and B2GP-PLYP is a double hybrid. Each species has the spin that is lowest in ωB97M-V, unless all three other functionals put another lower. PBE0, and r²SCAN more so, tend to spread a hole or an extra electron too widely, which makes such ions too stable. An anion counts only if it holds its electron, in ωB97M-V and at its own structure, since the energy of one that doesn't depends on the basis.", "CCSD(T)": "On BHandHLYP's determinant of the same state, in x2c-QZVPPall with diffuse s to f functions (on H, x2c-TZVPPall with diffuse s and p). The empty orbitals are cut to the natural ones with fillings over about 10⁻⁴, and MP2 adds the rest. The valence is correlated, with the outer core of groups 1 to 12 and the filled d shell of groups 13 and 14. It isn't extrapolated to a complete basis.", "shared_terms": "Every method's value includes the same spin–orbit shift, from two-component X2C with Boettger's screening, in a split-valence basis, with 30% exact and 70% non-collinear Slater exchange, whose spin part is scaled where a transition metal's spin would otherwise change. In tests that scaling itself lowered a state by up to 0.14 eV (2% of an ionisation energy), and which states had it isn't recorded. The shift can also miss much of a degenerate level's lowering, which matters most in small radicals of heavy metals. Adiabatic values and thresholds are for 0 K, with the same unscaled zero-point energies. Vertical ones have none. An affinity is positive where the anion lies below the neutral.", "neutrals_whose_search_was_refined_in_PBE0-D3(BJ)_in_dft": ["ReCl2", "ReCl"]}, "checks_against_measurements": ["On 24 measured vertical ionisation energies of transition metals' compounds (d⁰ and d¹⁰ halides and oxides, metallocenes and two carbonyls), ωB97M-V is off by a mean of 0.22 eV (2.3%), which passes the limit of 5% that was set beforehand, as do its trends. It had no case like this one, so this counts as unchecked.", "On 23 measured adiabatic ionisation energies of transition metals' compounds (small oxides, carbonyls, Cp compounds and three monofluorides), ωB97M-V is off by a mean of 0.22 eV (2.9%), which passes the limit of 5% that was set beforehand, as do its trends. It had no case like this one, so this counts as unchecked.", "On 36 measured adiabatic electron affinities of transition metals' compounds (mostly oxides and carbonyls, with only two halides), ωB97M-V is off by a mean of 0.20 eV (9.8%), which passes the limit of 12% that was set beforehand, as do its trends. It had no case like this one, so this counts as unchecked.", "On 14 measured vertical detachment energies (two thirds of them of metal halides' closed-shell anions), ωB97M-V is off by a mean of 0.13 eV (2.7%), but that is too few to judge. It gave no value for 1 more. Its mean signed error is -2.0%, and its largest is 0.22 eV. Its differences between related molecules are 17% off, and 5 of the 5 that are clearly not zero have the right sign. The other methods' mean errors are PBE0-D3(BJ) 11.1% on 14, r²SCAN-D4 15.0% on 14, B2GP-PLYP-D3(BJ) 5.4% on 14, CCSD(T) 1.2% on 14.", "On 16 measured thresholds of dissociative ionisation (of halomethanes, three hydrides and three carbonyls), ωB97M-V is off by a mean of 0.25 eV (2.1%), which passes the limit of 3% that was set beforehand, as do its trends. It had no case like this one, so this counts as unchecked.", "Vertical affinities and the other thresholds have no check of their own."], "check_of_the_search": "120 of these molecules, of up to 25 atoms, were drawn at random and calculated again from other starts, with twice the search. Of 63 main-group ones, 59 kept their ionisation energies and adiabatic affinity within 0.05 eV (about 0.5% of an ionisation energy), and in 1 a value changed by over 0.2 eV or only one search found the ion. Of 57 with a transition metal, 54 kept their ionisation energies and adiabatic affinity within 0.05 eV (about 0.5% of an ionisation energy), and in none a value changed by over 0.2 eV or only one search found the ion.", "check_in_a_second_code": "Psi4 1.11 repeated ωB97M-V's single points for 56 small molecules drawn at random, from its own first guess and with no search for the electronic state. Of 99 adiabatic ionisation energies and affinities, 88 agree within 0.02 eV (about 0.2% of an ionisation energy, or 1% of an affinity), and 9 differ by over 0.1 eV. In 8 of those Psi4's total energies are the higher, as they would be if it stopped in a higher state. The median difference is 0.3 meV. ", "doubts": ["Some of these results are doubtful; see the notes after them."], "ionisation": {"vertical_ionisation_energy": {"eV": {"ωB97M-V": 9.49, "PBE0-D3(BJ)": 9.37, "r²SCAN-D4": 9.18, "B2GP-PLYP-D3(BJ)": 9.36, "CCSD(T)": 9.43}, "agreement": "They agree on its sign, and span 0.31 eV (3% of ωB97M-V's).", "of_which_eV": {"spin–orbit": -0.08}}, "adiabatic_ionisation_energy": {"eV": {"ωB97M-V": 8.88, "PBE0-D3(BJ)": 8.82, "r²SCAN-D4": 8.68, "B2GP-PLYP-D3(BJ)": 8.8, "CCSD(T)": 8.98}, "agreement": "They agree on its sign, and span 0.30 eV (3% of ωB97M-V's).", "of_which_eV": {"zero-point": 0.01, "spin–orbit": -0.08}}, "the_ion's_relaxation_from_the_neutral's_structure_in_ωB97M-V_eV": -0.63, "the_orbital_that_is_emptied_in_ωB97M-V": {"percent_on": {"Re 5d": 52, "Cl 3p": 47}, "rms_radius_Å": 1.9, "without_that_electron_it_is_a": "quintet"}}, "attachment": {"vertical_electron_affinity": {"eV": {"ωB97M-V": 2.42, "PBE0-D3(BJ)": 2.04, "r²SCAN-D4": 1.93, "B2GP-PLYP-D3(BJ)": 2.29, "CCSD(T)": 2.22}, "agreement": "They agree on its sign, and span 0.49 eV (20% of ωB97M-V's).", "of_which_eV": {"spin–orbit": 0.01}}, "adiabatic_electron_affinity": {"eV": {"ωB97M-V": 2.44, "PBE0-D3(BJ)": 2.05, "r²SCAN-D4": 1.93, "B2GP-PLYP-D3(BJ)": 2.3, "CCSD(T)": 2.24}, "agreement": "They agree on its sign, and span 0.51 eV (21% of ωB97M-V's).", "of_which_eV": {"zero-point": 0.0, "spin–orbit": 0.01}}, "anion's_vertical_detachment_energy": {"eV": {"ωB97M-V": 2.46, "PBE0-D3(BJ)": 2.09, "r²SCAN-D4": 1.98, "B2GP-PLYP-D3(BJ)": 2.34, "CCSD(T)": 2.27}, "agreement": "They agree on its sign, and span 0.48 eV (20% of ωB97M-V's).", "of_which_eV": {"spin–orbit": 0.02}}, "the_ion's_relaxation_from_the_neutral's_structure_in_ωB97M-V_eV": -0.02, "the_extra_electron's_orbital_in_the_relaxed_anion_in_ωB97M-V": {"percent_on": {"Re 6s": 56, "Re 5d": 42}, "rms_radius_Å": 1.8, "without_that_electron_it_is_a": "sextet"}}, "breaking": {"a_threshold_is": "The least energy that an electron has to bring, for two parts at rest in their lowest forms. An ion can appear later than that, since no barrier or rate of breaking is calculated, and attachment happens only at the molecule's resonances, which aren't calculated either. A negative threshold means that the step gives out energy. To break a bond into neutrals or an ion pair, an electron usually has to excite the molecule first, which can take several eV more than the energy given. Only the breaks that are listed were calculated, and another, such as one within a ligand or the loss of H2 or HX, may need less.", "breaks": [{"parts": [{"species": "ReCl", "name": "rhenium monochloride", "spins": {"ReCl": "quintet", "ReCl⁺": "sextet", "ReCl⁻": "sextet"}, "in_ωB97M-V_eV": {"adiabatic ionisation energy": 8.14, "adiabatic electron affinity": 1.55}}, {"species": "Cl", "name": "chlorine atom", "spins": {"Cl": "doublet", "Cl⁺": "triplet", "Cl⁻": "singlet"}, "in_ωB97M-V_eV": {"adiabatic ionisation energy": 12.99, "adiabatic electron affinity": 3.59}}], "thresholds": [{"bond dissociation energy at 0 K": "ReCl2 → ReCl + Cl", "eV": {"ωB97M-V": 4.25, "PBE0-D3(BJ)": 4.62, "r²SCAN-D4": 4.77, "B2GP-PLYP-D3(BJ)": 4.39, "CCSD(T)": 4.42}, "agreement": "They agree on its sign, and span 0.52 eV (12% of ωB97M-V's).", "of_which_eV": {"zero-point": -0.03, "spin–orbit": -0.32}}, {"dissociative ionisation": "e⁻ + ReCl2 → ReCl⁺ + Cl + 2 e⁻", "eV": {"ωB97M-V": 12.39, "PBE0-D3(BJ)": 12.38, "r²SCAN-D4": 12.43, "B2GP-PLYP-D3(BJ)": 12.35, "CCSD(T)": 12.34}, "agreement": "They agree on its sign, and span 0.09 eV (1% of ωB97M-V's).", "of_which_eV": {"zero-point": -0.03, "spin–orbit": -0.03}, "dissociation_energy_of_ReCl2⁺_into_these_in_ωB97M-V_eV": 3.51}, {"dissociative ionisation": "e⁻ + ReCl2 → ReCl + Cl⁺ + 2 e⁻", "eV": {"ωB97M-V": 17.24, "PBE0-D3(BJ)": 17.59, "r²SCAN-D4": 17.8, "B2GP-PLYP-D3(BJ)": 17.28, "CCSD(T)": 17.32}, "agreement": "They agree on its sign, and span 0.56 eV (3% of ωB97M-V's).", "of_which_eV": {"zero-point": -0.03, "spin–orbit": -0.3}, "dissociation_energy_of_ReCl2⁺_into_these_in_ωB97M-V_eV": 8.36}, {"dissociative attachment": "e⁻ + ReCl2 → ReCl⁻ + Cl", "eV": {"ωB97M-V": 2.7, "PBE0-D3(BJ)": 3.07, "r²SCAN-D4": 3.18, "B2GP-PLYP-D3(BJ)": 2.84, "CCSD(T)": 2.7}, "agreement": "They agree on its sign, and span 0.48 eV (18% of ωB97M-V's).", "of_which_eV": {"zero-point": -0.04, "spin–orbit": -0.02}, "dissociation_energy_of_ReCl2⁻_into_these_in_ωB97M-V_eV": 5.14}, {"dissociative attachment": "e⁻ + ReCl2 → ReCl + Cl⁻", "eV": {"ωB97M-V": 0.67, "PBE0-D3(BJ)": 1.1, "r²SCAN-D4": 1.2, "B2GP-PLYP-D3(BJ)": 0.89, "CCSD(T)": 0.89}, "agreement": "They agree on its sign, and span 0.53 eV (79% of ωB97M-V's).", "of_which_eV": {"zero-point": -0.03, "spin–orbit": -0.28}, "dissociation_energy_of_ReCl2⁻_into_these_in_ωB97M-V_eV": 3.1}, {"ion pair": "e⁻ + ReCl2 → ReCl⁺ + Cl⁻ + e⁻", "eV": {"ωB97M-V": 8.8, "PBE0-D3(BJ)": 8.86, "r²SCAN-D4": 8.86, "B2GP-PLYP-D3(BJ)": 8.84, "CCSD(T)": 8.82}, "agreement": "They agree on its sign, and span 0.06 eV (1% of ωB97M-V's).", "of_which_eV": {"zero-point": -0.03, "spin–orbit": 0.01}}]}], "notes": ["In ωB97M-V the lowest dissociative ionisation here is e⁻ + ReCl2 → ReCl⁺ + Cl + 2 e⁻, at 12.39 eV. It's the lowest in the other methods too.", "In ωB97M-V the lowest dissociative attachment here is e⁻ + ReCl2 → ReCl + Cl⁻, at 0.67 eV. It's the lowest in the other methods too."]}, "structures": [{"species": "ReCl2", "spin": "sextet", "⟨S²⟩_in_ωB97M-V": 8.76, "spins_relaxed": ["quartet", "sextet"], "in_ωB97X-D3(BJ)": {"parts": [{"part": "Re", "count": 1, "Hirshfeld_charge_e": 0.48, "Hirshfeld_spin": 4.55}, {"part": "Cl", "count": 2, "distances_Å": {"Re–Cl": 2.288}, "Hirshfeld_charge_e": -0.24, "Hirshfeld_spin": 0.22}], "angles_degrees": {"Cl–Re–Cl": [180]}, "zero_point_energy_eV": 0.055, "harmonic_wavenumbers_cm⁻¹": "58 60 377 394", "atoms_Å": "Re 0.000 0.000 0.000; Cl -1.201 -1.849 -0.610; Cl 1.201 1.849 0.611"}}, {"species": "ReCl2⁺", "spin": "quintet", "⟨S²⟩_in_ωB97M-V": 6.02, "spins_relaxed": ["singlet", "triplet", "quintet", "septet"], "starts_relaxed": {"by the learned potential": 52, "by DFT": 16}, "in_ωB97X-D3(BJ)": {"parts": [{"part": "Re", "count": 1, "Hirshfeld_charge_e": 0.83, "Hirshfeld_spin": 3.55}, {"part": "Cl", "count": 2, "distances_Å": {"Re–Cl": 2.157}, "Hirshfeld_charge_e": 0.08, "Hirshfeld_spin": 0.23}], "angles_degrees": {"Cl–Re–Cl": [120]}, "zero_point_energy_eV": 0.065, "harmonic_wavenumbers_cm⁻¹": "93 475 484", "atoms_Å": "Re 0.000 0.000 0.000; Cl -0.619 -1.409 -1.512; Cl 1.358 1.595 -0.517"}}, {"species": "ReCl2⁻", "spin": "quintet", "⟨S²⟩_in_ωB97M-V": 6.03, "spins_relaxed": ["singlet", "triplet", "quintet", "septet"], "starts_relaxed": {"by the learned potential": 64, "by DFT": 12}, "in_ωB97X-D3(BJ)": {"parts": [{"part": "Re", "count": 1, "Hirshfeld_charge_e": -0.21, "Hirshfeld_spin": 3.69}, {"part": "Cl", "count": 2, "distances_Å": {"Re–Cl": 2.327}, "Hirshfeld_charge_e": -0.4, "Hirshfeld_spin": 0.15}], "angles_degrees": {"Cl–Re–Cl": [180]}, "zero_point_energy_eV": 0.052, "harmonic_wavenumbers_cm⁻¹": "84 86 330 334", "atoms_Å": "Re 0.000 0.000 0.000; Cl -1.205 -1.910 -0.559; Cl 1.203 1.906 0.577"}}], "notes_on_the_results": {"doubts": ["The spin–orbit shift, which is only rough for a transition metal's ions, is 0.32 eV for ReCl2 → ReCl + Cl.", "The methods disagree on the spin of ReCl: the septet is lower in PBE0-D3(BJ) and r²SCAN-D4, by up to 0.31 eV. The relaxed ReCl is taken as the quintet in every method.", "The methods disagree on the spin of ReCl: in CCSD(T) the septet, at the anion's structure, is 0.11 eV below the relaxed quintet that is given, in electronic energy."]}, "run_times": ["ωB97X-D3(BJ) relaxations of a neutral species, with its vibrations, and its single points in four functionals and with spin–orbit coupling, and its ions at that structure, its Hartree–Fock orbitals and its dipole in small fields, in PySCF, 3 runs (1 to 3 atoms): 20 to 523 s each on 4 vCPUs (AMD EPYC).", "CCSD(T) in a quadruple-zeta basis, in PySCF, 9 runs (2 to 3 atoms): 93 to 600 s each on 8 vCPUs (AMD EPYC).", "search over the ions' shapes, conformers and spins, with the learned potential OrbMol-v2 (3 atoms): 29 s on 4 vCPUs (Intel Xeon).", "ωB97X-D3(BJ) relaxations of a cation, with its vibrations, and its single points in four functionals and with spin–orbit coupling, in PySCF, 3 runs (1 to 3 atoms): 14 to 442 s each on 4 vCPUs (AMD EPYC).", "ωB97X-D3(BJ) relaxations of an anion, with its vibrations, and its single points in four functionals and with spin–orbit coupling, in PySCF, 3 runs (1 to 3 atoms): 13 to 673 s each on 4 vCPUs (AMD EPYC).", "CCSD(T) in a quadruple-zeta basis, in PySCF, 3 runs (1 atoms): 6 to 10 s each on 4 vCPUs (AMD EPYC)."]}